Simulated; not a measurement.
{"title": "Selective deposition: the packing of a layer of OctPO₃H₂ [octylphosphonic acid] on bare Ru(0001)", "series": [{"series": "Selective deposition: a layer of OctPO₃H₂ [octylphosphonic acid] on each surface", "what_changes": "the surface"}, {"series": "Selective deposition: a layer of each inhibitor on bare Ru(0001)", "what_changes": "the inhibitor"}], "layer": "a layer of PC₈H₁₈O₃ from OctPO₃H₂, held by O–Ru bonds", "equation": "OctPO₃H₂ → PC₈H₁₈O₃* + ½ H₂", "notation": "A star marks what is bound to the surface.", "method": {"slab": "The slab was cut from the bulk crystal, with 4 atomic layers. The lowest 2 are held at the bulk's places. Its pattern was then repeated in a wider cell. For this record DFT relaxed all but the 50 held atoms of the slab's 100 (Ru₁₀₀), in a periodic cell of 13.49 by 13.49 Å at 120° (1.57 nm²) that is 32.5 Å high.", "dft": "Plane-wave PAW DFT, with a cutoff of 540 eV (around which the plane waves fade out), a 2×2 mesh of k-points shifted from Γ by 0.5 and 0.5 of a step, Gaussian smearing of 0.2 eV and a dipole correction. Each gas is one molecule in a box, at the same cutoff. Structures were converged on r²SCAN+rVV10's own forces, nearly always to 0.04 eV/Å, and to 0.1 unless a doubt says otherwise, by our optimiser, in which a learned potential only chooses the next point. Each energy is then a single point with a search for lower electronic states, magnetic ones included. The values in optB88-vdW, rev-vdW-DF2 and RPBE are such single points on r²SCAN+rVV10's structures, and not those methods' own minima or saddles. RPBE has no dispersion term, so can put a state that dispersion binds, as it does a large adsorbed molecule, far too high.", "form": "Its form is the product of a first reaction on the clean face: scission of its O–H bond. Our rule on r²SCAN+rVV10's rates picked it as the likeliest to last, of the forms that were calculated. The hydrogen that it leaves on the face is taken to go as H₂, with no barrier calculated. The fragment may well go on to lose more, which this layer leaves out.", "search": "Molecules were added one at a time, from 981 starts in all, which the potential PET-MAD (PET-MAD-S 1.6, learned from r²SCAN without spin), with D3(BJ) added, relaxed and ranked. The molecules could change their sites, and evenly spaced starts were tried too. The best were also annealed from 450 K with a second learned potential. At each listed coverage DFT took a few steps from the best few of each search, and relaxed the lowest. A lower packing may exist."}, "known_errors": ["This method's transition states missed our check against measurements: r²SCAN+rVV10 put 18 of 19, mostly of small molecules on silicon and metals, lower against the gas than experiments do, and was off by 0.38 eV on average (76% of their mean size, or 3.7 decades in a rate at 250 °C), and rev-vdW-DF2 by 0.30 eV (59%). A second check judged r²SCAN+rVV10's mean errors by pass marks that we fixed beforehand. Its measurements are mostly of small molecules, and its desorptions mostly of weakly bound ones, near 200 K. The 55 free-energy barriers to desorption from metals were 22% off, mostly too high, which passes, but is no better than guessing one value for all (rev-vdW-DF2 was 30% off, mostly too low, and misses). Without Au and Ag r²SCAN+rVV10's error is 32%, which would miss. The 31 on bare oxides and graphite were 18% off, which passes (rev-vdW-DF2 was 29% off, and misses). The 20 prefactors of desorption were 1.5 decades off, mostly too high, which only just passes, but is no better than guessing one value for all. The 16 free-energy barriers to a first reaction on metals were 26% off, mostly too low, which misses (rev-vdW-DF2 was 26% off, mostly too low, and misses). The 14 free-energy barriers to a layer's decomposition on metals were 51% off, mostly too high, which misses, and is no better than guessing one value for all (rev-vdW-DF2 was 50% off, and misses). The worst was four times too high, in a perfect layer that left its fragments no free site, and 3 more layers gave no value. The 10 chances that a precursor reacts at a collision were 4.2 decades off, too high in 8, which misses, and is no better than guessing one value for all (rev-vdW-DF2 was 4.0 decades off, too high in 8, and misses). About half of those references are our estimates from the dose that saturates a face, whereas the calculation is for its best site. The 12 chances that H₂ or CH₄ reacts at a collision with a metal were 1.6 decades off, too high in 12, which passes (rev-vdW-DF2 was 1.0 decades off, too high in 10, and passes). The 43 full layers' densities were 27% off, which misses. On metals the outcome was right for 42 of 43 molecules that react on heating, and 18 of 27 that leave whole, which misses. Another 5 of its slowest cases hadn't ended. No rate was checked for a precursor of Mo, Ru or Hf, on a native oxide, or for any precursor on a layer.", "Of 30 random early layers that were searched again, twice as hard and from another seed, 28 (nine on conductors) were compared in r²SCAN+rVV10, as the other two had since been given another form. The full layer's count changed in 10 (36%), by one molecule in seven and by two in three, so its density is rough. At the same coverage the mean energy of adding moved by 0.05 eV on average (4% of its mean size), either way. The first molecule's moved by over 0.1 eV in five, and by 0.69 eV (32%) at most.", "Every molecule takes one form, that of the first on the clean face, and counts only if it lies about as close to the face as that. Later reactions, such as further bonds to the face or cross-links, are left out, as are the barriers to adding each molecule. The cell holds a whole number of molecules, so the density comes in steps of 0.63 per nm². A real layer has disorder and gaps that so small a cell can't show.", "Energies are electronic ones, extrapolated to no smearing, with no zero-point, thermal or entropy terms and no spin–orbit coupling. They hold for this slab and coverage, and the slab's size wasn't varied for this case.", "These are calculated steps on ideal slabs, and no forecast of whether or where a film grows, even where the methods agree. A rule that we built on such steps called 22 of 50 published cases of selective deposition rightly (44%), where always saying “no selectivity” gets 25."], "coverages": {"about": "An energy of adding is the equation's, for each molecule that was added since the row before, and is negative where that is favourable. Heights are those of each molecule's top atom above the clean face's four highest heavy atoms. The hidden share and the widest opening (a circle's diameter) are of the molecules' van der Waals spheres, seen from straight above. The spacing is the mean distance to the nearest molecule's foot. Charges are Bader's, for each molecule's largest fragment. All but the energies are r²SCAN+rVV10's.", "in_order": [{"molecules": 0, "per_nm2": 0.0, "dipole_e_Å": 0.04, "work_function_eV": 5.14}, {"molecules": 1, "per_nm2": 0.6, "energy_of_adding_eV": {"r²SCAN+rVV10": -2.76, "rev-vdW-DF2": -2.25, "optB88-vdW": -2.45, "RPBE": 0.35}, "bonds_to_the_face": {"O–Ru": {"for_each_molecule": 2.0, "mean_Å": 2.12}}, "heights_Å": [5.0], "spacing_Å": 13.5, "hidden_share": 0.4, "widest_opening_Å": 7.3, "charge_e": -0.63, "dipole_e_Å": 0.88, "work_function_eV": 4.16}, {"molecules": 2, "per_nm2": 1.3, "bonds_to_the_face": {"O–Ru": {"for_each_molecule": 2.5, "mean_Å": 2.19}}, "heights_Å": [4.7, 4.8], "spacing_Å": 4.6, "hidden_share": 0.76, "widest_opening_Å": 3.7, "charge_e": -0.72, "dipole_e_Å": 1.04, "work_function_eV": 3.96}, {"molecules": 3, "per_nm2": 1.9, "bonds_to_the_face": {"O–Ru": {"for_each_molecule": 2.3, "mean_Å": 2.16}}, "heights_Å": [4.7, 5.8, 9.2], "spacing_Å": 4.5, "hidden_share": 0.92, "widest_opening_Å": 2.0, "charge_e": -0.66, "dipole_e_Å": 1.19, "work_function_eV": 3.77}, {"molecules": 4, "per_nm2": 2.5, "bonds_to_the_face": {"O–Ru": {"for_each_molecule": 2.8, "mean_Å": 2.2}}, "heights_Å": [5.2, 7.5, 8.8, 11.4], "spacing_Å": 4.4, "hidden_share": 0.98, "widest_opening_Å": 0.7, "charge_e": -0.65, "dipole_e_Å": 1.59, "work_function_eV": 3.3}, {"molecules": 5, "per_nm2": 3.2, "bonds_to_the_face": {"O–Ru": {"for_each_molecule": 2.8, "mean_Å": 2.21}}, "heights_Å": [5.8, 9.9, 9.9, 12.1, 12.1], "spacing_Å": 4.6, "hidden_share": 0.99, "widest_opening_Å": 0.9, "charge_e": -0.64, "dipole_e_Å": 1.76, "work_function_eV": 3.08}, {"molecules": 6, "per_nm2": 3.8, "bonds_to_the_face": {"O–Ru": {"for_each_molecule": 2.8, "mean_Å": 2.22}}, "heights_Å": [10.5, 11.6, 11.8, 12.0, 12.3, 12.3], "spacing_Å": 4.6, "hidden_share": 1.0, "widest_opening_Å": 0.4, "charge_e": -0.63, "dipole_e_Å": 2.27, "work_function_eV": 2.47}, {"molecules": 7, "per_nm2": 4.4, "bonds_to_the_face": {"O–Ru": {"for_each_molecule": 2.9, "mean_Å": 2.22}}, "heights_Å": [11.1, 12.0, 12.0, 12.2, 12.3, 12.4, 12.4], "spacing_Å": 4.5, "hidden_share": 1.0, "widest_opening_Å": 0.0, "charge_e": -0.63, "dipole_e_Å": 2.41, "work_function_eV": 2.28}, {"molecules": 8, "per_nm2": 5.1, "bonds_to_the_face": {"O–Ru": {"for_each_molecule": 2.8, "mean_Å": 2.2}}, "heights_Å": [12.6, 12.6, 12.6, 12.8, 12.8, 12.9, 13.0, 13.6], "spacing_Å": 4.0, "hidden_share": 1.0, "widest_opening_Å": 0.0, "charge_e": -0.61, "dipole_e_Å": 2.06, "work_function_eV": 2.68}, {"molecules": 9, "per_nm2": 5.7, "is": "the full layer", "bonds_to_the_face": {"O–Ru": {"for_each_molecule": 2.4, "mean_Å": 2.17}}, "formulas_after_protons_moved": {"PC₈H₁₇O₃": 2, "PC₈H₁₈O₃": 5, "PC₈H₁₉O₃": 2}, "heights_Å": [13.7, 13.8, 13.8, 13.9, 13.9, 13.9, 14.0, 14.6, 14.7], "spacing_Å": 3.9, "hidden_share": 1.0, "widest_opening_Å": 0.0, "charge_e": -0.6, "dipole_e_Å": 2.01, "work_function_eV": 2.75}, {"molecules": 10, "per_nm2": 6.3, "is": "one more than the full layer", "bonds_to_the_face": {"O–Ru": {"for_each_molecule": 2.2, "mean_Å": 2.15}}, "heights_Å": [13.8, 13.9, 13.9, 13.9, 14.0, 14.4, 14.4, 14.4, 14.5, 14.5], "spacing_Å": 3.3, "hidden_share": 1.0, "widest_opening_Å": 0.0, "charge_e": -0.6, "dipole_e_Å": 1.78, "work_function_eV": 3.01}]}, "full_layer": {"criterion": "By our own criterion the layer is full once further molecules would each gain over 2.0 eV less than the first, on average. That is, roughly and within bounds of our own, how much more weakly a molecule could bind and still be taken up and stay at 200 °C.", "molecules": 9, "per_nm2": 5.7, "count_by_each_method_among_the_listed_coverages": {"r²SCAN+rVV10": 9, "rev-vdW-DF2": 9, "optB88-vdW": 9, "RPBE": 9}}, "values": [{"quantity": "the energy of adding the first molecule", "eV": {"r²SCAN+rVV10": -2.76, "rev-vdW-DF2": -2.25, "optB88-vdW": -2.45, "RPBE": 0.35}, "agreement": "The slab's 3 methods with dispersion agree on the sign, and span 0.51 eV, or 18% of r²SCAN+rVV10's value. RPBE, without dispersion, has the opposite sign to r²SCAN+rVV10."}, {"quantity": "the mean energy of adding a molecule, up to the full layer", "eV": {"r²SCAN+rVV10": -2.67, "rev-vdW-DF2": -2.25, "optB88-vdW": -2.63, "RPBE": 0.5}, "agreement": "The slab's 3 methods with dispersion agree on the sign, and span 0.42 eV, or 16% of r²SCAN+rVV10's value. RPBE, without dispersion, has the opposite sign to r²SCAN+rVV10."}], "notes": ["On a 3×3 mesh of k-points, r²SCAN+rVV10 moves the first molecule's energy by +0.01 eV (0%).", "On a 3×3 mesh of k-points, r²SCAN+rVV10 moves the full layer's mean energy by +0.00 eV (0%)."], "structure": {"about": "The full layer as r²SCAN+rVV10 relaxed it, in Å, without the hydrogens on carbon. The vacuum lies along +z.", "cell_in_the_plane": [[13.49, 0.0], [-6.74, 11.68]], "molecules": ["C 1.66 18.12 25.31; C 1.16 17.28 24.14; C 1.72 17.73 22.80; C 1.25 16.86 21.64; C 1.76 17.31 20.28; C 1.33 16.38 19.16; C 1.76 16.84 17.77; C 1.44 15.76 16.73; P 1.46 16.09 14.96; O 1.37 14.68 14.37; O 0.12 16.81 14.54; O 2.62 16.97 14.52; H 3.74 17.40 15.47", "C -1.48 4.94 25.13; C -1.92 4.13 23.91; C -1.36 4.64 22.60; C -1.78 3.79 21.41; C -1.20 4.20 20.06; C -1.62 3.22 18.98; C -1.08 3.45 17.57; C -1.50 2.27 16.70; P -1.38 2.32 14.92; O -1.37 0.90 14.41; O -2.43 3.26 14.40; O 0.04 2.99 14.53; H 0.78 2.33 14.64", "C -2.96 10.09 26.14; C -3.62 10.25 24.77; C -2.89 9.51 23.66; C -3.53 9.70 22.29; C -2.83 8.93 21.19; C -3.50 9.07 19.83; C -2.80 8.28 18.74; C -3.53 8.38 17.40; P -2.58 7.74 16.02; O -2.37 6.19 16.12; O -3.16 8.06 14.66; O -1.22 8.42 16.33; H -0.63 8.38 15.50", "C -0.89 14.13 25.15; C -1.39 13.32 23.97; C -0.79 13.76 22.64; C -1.27 12.90 21.48; C -0.74 13.30 20.11; C -1.26 12.36 19.03; C -0.87 12.67 17.59; C -1.41 11.56 16.69; P -1.39 11.70 14.90; O -1.29 10.29 14.36; O -2.56 12.51 14.41; O -0.01 12.42 14.47; H 0.28 13.33 14.73", "C 3.50 5.84 25.29; C 3.06 4.97 24.13; C 3.66 5.40 22.80; C 3.21 4.53 21.63; C 3.82 4.94 20.30; C 3.34 4.07 19.15; C 3.96 4.45 17.81; C 3.36 3.63 16.68; P 3.78 3.89 14.95; O 2.71 3.08 14.28; O 3.95 5.34 14.52; O 5.22 3.25 14.65; H 5.90 4.03 14.62", "C -5.89 13.41 25.18; C -6.35 12.64 23.95; C -5.68 13.11 22.66; C -6.14 12.32 21.45; C -5.45 12.71 20.14; C -5.94 11.83 19.00; C -5.27 12.03 17.64; C -5.89 11.04 16.67; P -5.55 11.02 14.91; O -6.70 10.23 14.33; O -5.35 12.43 14.40; O -4.18 10.28 14.56; H -3.97 9.29 14.73", "C 2.91 12.79 25.23; C 2.39 12.01 24.03; C 2.94 12.51 22.70; C 2.44 11.70 21.52; C 2.98 12.15 20.17; C 2.46 11.27 19.04; C 2.95 11.64 17.65; C 2.38 10.68 16.62; P 2.66 10.84 14.85; O 1.46 10.06 14.30; O 2.69 12.30 14.42; O 3.99 10.13 14.44; H 4.66 8.94 14.66", "C 0.69 8.87 25.31; C 0.43 7.94 24.13; C 0.92 8.50 22.80; C 0.65 7.56 21.64; C 1.12 8.08 20.29; C 0.84 7.10 19.16; C 1.31 7.55 17.79; C 0.99 6.48 16.75; P 1.17 6.76 14.98; O 1.14 5.39 14.36; O 0.12 7.72 14.43; O 2.59 7.46 14.70; H 3.28 6.73 14.74", "C 5.75 9.16 26.20; C 5.10 9.47 24.86; C 5.82 8.84 23.68; C 5.18 9.18 22.35; C 5.89 8.57 21.15; C 5.24 8.94 19.82; C 5.95 8.33 18.62; C 5.29 8.68 17.29; P 6.09 7.79 15.94; O 5.22 8.04 14.64; O 7.54 7.99 15.78; O 5.73 6.33 16.42; H 6.11 5.74 15.70"], "atoms_of_the_face_that_they_are_bonded_to": "Ru 12.14 0.78 12.29; Ru 9.45 0.77 12.31; Ru 6.76 0.77 12.26; Ru 4.05 0.79 12.28; Ru 1.36 0.78 12.27; Ru 10.81 3.14 12.29; Ru 8.10 3.09 12.27; Ru 5.39 3.10 12.28; Ru 2.70 3.11 12.23; Ru 0.01 3.13 12.27; Ru 9.45 5.46 12.33; Ru 6.75 5.45 12.33; Ru 4.05 5.45 12.31; Ru 1.33 5.43 12.27; Ru 5.41 7.78 12.34; Ru 0.00 7.78 12.29; Ru -2.72 7.79 12.36; Ru 6.74 10.12 12.28; Ru 4.06 10.12 12.29; Ru 1.36 10.10 12.27; Ru -1.34 10.13 12.29; Ru -4.05 10.13 12.29"}, "run_times": ["search for a layer's packing with the learned potential PET-MAD and D3(BJ), 10 runs (130 to 400 atoms): 524 to 4,819 s each on 32 vCPUs (AMD EPYC).", "r²SCAN+rVV10 relaxation, with the learned potential PET-MAD choosing the steps, 2 runs (100 atoms): 117 to 407 s each on 16 vCPUs (AMD EPYC, Intel Xeon).", "r²SCAN+rVV10 single point, with a search for lower electronic states, 6 runs (100 to 220 atoms): 2,931 to 6,968 s each on 16 vCPUs (Intel Xeon).", "anneals by molecular dynamics, and relaxations with a learned potential, and not DFT, 10 runs (130 to 400 atoms): 65 to 205 s each on one shared H100.", "r²SCAN+rVV10 start of a relaxation, with the learned potential PET-MAD choosing the steps, 25 runs (130 to 250 atoms): 195 to 3,007 s each on 16 vCPUs (AMD EPYC, Intel Xeon).", "a run of the DFT code that needed more memory, 5 runs (130 to 250 atoms): 968 to 3,036 s each on 16 vCPUs (AMD EPYC, Intel Xeon).", "r²SCAN+rVV10 single point, with a search for lower electronic states, 9 runs (100 to 400 atoms): 1,105 to 6,920 s each on 32 vCPUs (AMD EPYC, Intel Xeon).", "r²SCAN+rVV10 start of a relaxation, with the learned potential PET-MAD choosing the steps, 25 runs (280 to 400 atoms): 158 to 801 s each on 32 vCPUs (AMD EPYC, Intel Xeon).", "r²SCAN+rVV10 relaxation of a molecule in the DFT code, with the learned potential PET-MAD choosing the steps (31 atoms): 51 s on 16 vCPUs (AMD EPYC).", "r²SCAN+rVV10 single point of a molecule in the DFT code, with a search for lower electronic states (31 atoms): 38 s on 16 vCPUs (AMD EPYC).", "r²SCAN+rVV10 relaxation of a molecule in the DFT code, with the learned potential PET-MAD choosing the steps (2 atoms): 11 s on 8 vCPUs (AMD EPYC).", "r²SCAN+rVV10 single point of a molecule in the DFT code, with a search for lower electronic states (2 atoms): 20 s on 8 vCPUs (AMD EPYC).", "search for a layer's weakest molecule with the learned potential PET-MAD and D3(BJ) (370 atoms): 458 s on 16 vCPUs (AMD EPYC).", "r²SCAN+rVV10 relaxation, with the learned potential PET-MAD choosing the steps (340 atoms): 3,952 s on 32 vCPUs (Intel Xeon).", "rev-vdW-DF2 single point, with a search for lower electronic states, 4 runs (100 to 250 atoms): 1,132 to 2,502 s each on 16 vCPUs (AMD EPYC, Intel Xeon).", "optB88-vdW single point, with a search for lower electronic states, 4 runs (100 to 250 atoms): 702 to 2,045 s each on 16 vCPUs (AMD EPYC).", "RPBE single point, with a search for lower electronic states, 6 runs (100 to 250 atoms): 1,194 to 3,071 s each on 16 vCPUs (AMD EPYC, Intel Xeon).", "rev-vdW-DF2 single point, with a search for lower electronic states, 8 runs (130 to 400 atoms): 501 to 1,499 s each on 32 vCPUs (AMD EPYC, Intel Xeon).", "optB88-vdW single point, with a search for lower electronic states, 8 runs (130 to 400 atoms): 639 to 3,110 s each on 32 vCPUs (AMD EPYC, Intel Xeon).", "RPBE single point, with a search for lower electronic states, 6 runs (280 to 400 atoms): 606 to 862 s each on 32 vCPUs (AMD EPYC).", "rev-vdW-DF2 single point of a molecule in the DFT code, with a search for lower electronic states (31 atoms): 36 s on 16 vCPUs (AMD EPYC).", "optB88-vdW single point of a molecule in the DFT code, with a search for lower electronic states (31 atoms): 35 s on 16 vCPUs (AMD EPYC).", "RPBE single point of a molecule in the DFT code, with a search for lower electronic states (31 atoms): 29 s on 16 vCPUs (Intel Xeon).", "rev-vdW-DF2 single point of a molecule in the DFT code, with a search for lower electronic states (2 atoms): 18 s on 8 vCPUs (AMD EPYC).", "optB88-vdW single point of a molecule in the DFT code, with a search for lower electronic states (2 atoms): 16 s on 8 vCPUs (AMD EPYC).", "RPBE single point of a molecule in the DFT code, with a search for lower electronic states (2 atoms): 9 s on 8 vCPUs (AMD EPYC).", "r²SCAN+rVV10 single point, with a search for lower electronic states (370 atoms): 1,727 s on 60 vCPUs (AMD EPYC)."]}